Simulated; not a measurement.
{"property": "core-level binding energies and their shifts (XPS)", "surface": "α-cristobalite SiO₂(101) with 4.9 single silanols per nm²", "species": "What this step leaves on the surface.", "step": "Co-reactant's ligand exchange, on α-cristobalite SiO₂(101) with 4.9 single silanols per nm²: first Hf(MeCp)₂Me(OMe) binds at O–H and loses Me as CH₄; and in this step H₂S replaces the grafted group's OMe with SH, releasing MeOH", "equation": "O–Hf(MeCp)₂(OMe)* + H₂S → O–Hf(MeCp)₂(SH)* + MeOH", "notation": "A star marks what is bound to the surface. The atoms before a grafted atom count the surface's hydrogens that its ligands have taken, and it may be bonded to more. MeCp is methylcyclopentadienyl, Me is methyl and OMe is methoxo.", "molecules": ["Hf(MeCp)₂Me(OMe), methoxo(methyl)bis(methylcyclopentadienyl)hafnium", "H₂S, hydrogen sulfide", "MeOH, methanol"], "structure_from": "r²SCAN+rVV10 in our DFT code relaxed it, after a search with a learned potential. In that functional the step's energy is +0.15 eV, where a negative one is downhill. That doesn't show that the step occurs, and the product may have lower forms.", "series": ["Core levels after a step on α-cristobalite SiO₂(101) with 4.9 single silanols per nm²: first M(MeCp)₂Me(OMe) binds at O–H and loses Me as CH₄; and in this step H₂S replaces the grafted group's OMe with SH, releasing MeOH, changing the central atom M", "Core levels after a step on α-cristobalite SiO₂(101) with 4.9 single silanols per nm²: first Hf(MeCp)₂Me(OMe) binds at O–H and loses Me as CH₄; and in this step HY replaces the grafted group's OMe with Y, releasing MeOH, changing the molecule HY"], "slab": "The slab was cut from the bulk crystal, with two sheets of tetrahedra. Its lowest layers are held at the bulk's places, and their cut bonds are capped with H. Its top was annealed with the learned potential PET-MAD-S 1.6, and r²SCAN+rVV10 then chose among several forms. Here its cell has 64 O, 32 Si, 30 H, Hf, 12 C and S in all, on 1.63 nm², which makes 0.61 of the added species per nm².", "definition": "A binding energy is the energy that takes one electron out of that atom's core shell, with the other electrons relaxed and the nuclei held, as in the main line of an X-ray photoelectron spectrum (XPS). It counts from the clean face's vacuum level, with the substrate's own lines held where they are on the clean face, as spectra are aligned in practice. A measured spectrum counts from the sample's Fermi level, and so lies several eV lower, so it's the distances between the lines here, the substrate's included, that compare with one. A shift is this line less the other, so that a positive one is a higher binding energy. Its initial-state part is the change in the depth of the shell's Kohn–Sham level without a hole, and its final-state part is the rest, which is negative where the hole is better screened. Satellites, multiplets and vibrations are left out.", "method": "Plane-wave PAW DFT in VASP 6.6.1, in r²SCAN, HSE06 and PBEsol, all on that one structure, with a cutoff of 450 eV, real-space projectors, Gaussian smearing of 0.05 eV, the Γ point, and the Coulomb kernel cut off across the vacuum. The PAW files are O, Si_GW, H, Hf_sv_GW, C and S_GW. Each energy is the difference of two self-consistent total energies, with and without the hole (ΔSCF). The hole is spherical and has no spin, and the rest of the core is frozen. The runs have no spin. The electron leaves the slab. Our own classical correction turns the thin slab, with a hole in every cell, into a thick solid with one hole. It treats the hole as a charge in a layered dielectric (after Komsa and Pasquarello, Phys. Rev. Lett. 110, 095505, 2013), whose permittivity is the slab's own answer to a field in r²SCAN. With a hole the bands' fillings are held, with few or no empty bands, so VASP's warnings of too few bands and of their order are expected. The energy is minimised until a step gains under 3 meV, or for at most 16 steps (twice, if those still gain over 30), in PBEsol from the ground state's orbitals, and then in each other functional from the last one's. That aims at the state which grows out of the ground state, though where the hole pulls an empty level down, electrons can drift into it. Charges are Bader's, from critic2, and count the hole's own. They're only a rough guide to a shift, since a hole makes its atom's basin swell, and the border between two atoms of one element moves easily. So a species' gain of Bader electrons overstates what the hole draws from the slab, most of all where its atom is bonded to the surface. A bond here is a distance within about 0.4 Å of the sum of two covalent radii.", "scale": "The calculation gives only differences, so each functional is made to match one measured line of each element, which no shift depends on: Hf 4f7/2 at 14.2 eV from the Fermi level in hafnium (as given by the X-Ray Data Booklet), with HSE06 made to match r²SCAN on HfCl4 gas instead; S 2p3/2 at 170.2 eV in H2S gas (as given by Jolly, 1980); C 1s at 290.84 eV in CH4 gas (as given by Wang and Chong, 2025); O 1s at 539.9 eV in H2O gas (as given by Ozaki et al., 2016); Si 2p3/2 at 107.1 eV in SiH4 gas (our estimate from the 107.3 eV that Ozaki et al., 2016 give for Si 2p, which we take for the doublet's centre). ", "known_errors": "Our lab check was on OH, water and small molecules on oxides, half of them on TiO₂. r²SCAN missed 14 measured shifts between two lines of one element in one sample by 0.30 eV on average, or 11% of their mean size (HSE06 by 0.31 eV and PBEsol by 0.29 eV), and by 1.1 at most, and had the right sign in 14 of the 14 of 0.2 eV or more. It missed 4 distances between lines of unlike elements by 0.34 eV on average, or 0.16% (HSE06 by 0.26 eV and PBEsol by 0.53 eV), and by 0.5 at most. That met our own marks. It had no case like this one, with such a species on this sort of substrate, so these values' errors may be larger. A transition metal's own line in a compound is less sure: r²SCAN missed 6 measured shifts of Ti, Cr, Fe and Co between gases by 0.45 eV on average, or 18% (HSE06 by 0.30 eV). The scale of Hf is set in a metallic crystal, and carries over to other materials less well. On such scales r²SCAN's binding energies of gases were off from measurements by -0.1 to +0.1 eV for Sn, -1.2 to -0.3 eV for Ti, -1.1 to -0.3 eV for Cr, +0.3 to +0.4 eV for Fe and +0.2 to +0.9 eV for Co (at most 0.3%), and no other element was tested. A distance between such a line and another element's has that error too, and shifts between like compounds should be surer. On the molecules by which we chose the PAW files, r²SCAN's shifts differed on average from those of all-electron PySCF, whose whole core relaxes, by 0.04 eV for Hf (2%; 3 molecules; 0.25 eV in the final-state part alone), 0.29 eV for S (6%; 6 molecules; 0.05 eV in the final-state part alone), 0.05 eV for C (1%; 10 molecules; 0.03 eV in the final-state part alone), 0.03 eV for O (2%; 8 molecules; 0.05 eV in the final-state part alone) and 0.18 eV for Si (7%; 6 molecules; 0.11 eV in the final-state part alone). In tests on a few insulators and semiconductors, a line moved by 0.03 eV on average and 0.16 at most with the holes twice as far apart, at the same coverage (21 holes, in PBEsol); by 0.03 eV on average and 0.10 at most with a thicker slab (9 holes, in PBEsol); by 0.01 eV on average and 0.08 at most with a finer k-mesh (15 holes, in PBEsol); by 0.03 eV on average and 0.13 at most with a cutoff of 600 eV and exact projectors (9 holes, in r²SCAN). Between our thin slabs of one compound, the distance of the substrate's own lines from each other varies by up to about 0.4 eV (0.7 in SrTiO₃). No shift of a surface species from a free molecule was checked against measurements, and such a one also has the error of the face's vacuum level. The lines are for this coverage, and include the field of the species in the other cells. In three PBEsol tests outside metals, a quarter of the coverage moved a line by 0.14 to 0.37 eV, or 14 to 27% of the species' change to the vacuum level. A line also depends on its structure: bonds 0.02 Å shorter moved one molecule's Hf 4f by 0.22 eV.", "substrate": {"about": "Its own lines are of a hole on one atom near the clean slab's middle, which is only 4 Å under its outermost atoms, moved by their initial-state shifts to the mean of that element's atoms there.", "binding_energy_eV": {"Si 2p3/2": {"r²SCAN": 108.64, "HSE06": 108.69, "PBEsol": 108.4}, "O 1s": {"r²SCAN": 537.97, "HSE06": 537.95, "PBEsol": 537.94}}, "electronic_permittivity_in_the_slab's_middle_in_r²SCAN": 2.2, "change_of_the_vacuum_level_from_the_clean_face's_in_r²SCAN_eV": -0.73}, "lines": [{"line": "Hf 4f7/2", "atom": "Hf1", "which_is": "Hf in C12H15HfS, bonded to 10 C and S, and to O of the surface", "atoms_like_it_with_itself": 1, "bond_lengths_ang": {"C": "2.46 to 2.61", "S": [2.52], "surface O": [1.99]}, "height_over_the_clean_face's_outermost_heavy_atom_ang": 2.1, "binding_energy_eV": {"r²SCAN": 21.71, "HSE06": 21.6, "PBEsol": 21.44}, "shifts": [{"from": "free Hf(MeCp)2Me(OMe)'s Hf bonded to O and 11 C", "eV": {"r²SCAN": 0.88, "HSE06": 0.91, "PBEsol": 0.82}, "initial-state_part_in_r²SCAN_eV": 1.53, "final-state_part_in_r²SCAN_eV": -0.65}], "in_r²SCAN": {"bader_charge_without_and_with_the_hole_e": [2.21, 2.11], "species'_gain_of_bader_electrons_with_the_hole": 0.18, "correction_for_the_hole's_images_already_included_eV": 2.28}}, {"line": "S 2p3/2", "atom": "S2", "which_is": "S in C12H15HfS, bonded to H and Hf", "atoms_like_it_with_itself": 1, "bond_lengths_ang": {"H": [1.34], "Hf": [2.52]}, "hydrogen_bonds": ["accepted from O, 2.53 Å from the H", "accepted from O, 2.25 Å from the H"], "height_over_the_clean_face's_outermost_heavy_atom_ang": 2.2, "binding_energy_eV": {"r²SCAN": 167.87, "HSE06": 167.88, "PBEsol": 167.94}, "shifts": [{"from": "free H2S's S bonded to 2 H", "eV": {"r²SCAN": -2.33, "HSE06": -2.32, "PBEsol": -2.26}, "initial-state_part_in_r²SCAN_eV": -0.25, "final-state_part_in_r²SCAN_eV": -2.08}], "in_r²SCAN": {"bader_charge_without_and_with_the_hole_e": [-0.56, -0.34], "species'_gain_of_bader_electrons_with_the_hole": 0.13, "correction_for_the_hole's_images_already_included_eV": 2.26}}, {"line": "C 1s", "atom": "C3", "which_is": "C in C12H15HfS, bonded to H, 2 C and Hf", "atoms_like_it_with_itself": 8, "bond_lengths_ang": {"H": [1.08], "C": [1.41, 1.42], "Hf": [2.46]}, "height_over_the_clean_face's_outermost_heavy_atom_ang": 1.6, "binding_energy_eV": {"r²SCAN": 290.19, "HSE06": 290.28, "PBEsol": 290.24}, "shifts": [{"from": "free Hf(MeCp)2Me(OMe)'s C bonded to H, 2 C and Hf (the mean of 8 such atoms, at 289.80 eV in r²SCAN, which lie from 289.61 to 289.94)", "eV": {"r²SCAN": 0.39, "HSE06": 0.39, "PBEsol": 0.34}, "initial-state_part_in_r²SCAN_eV": 0.97, "final-state_part_in_r²SCAN_eV": -0.58}], "in_r²SCAN": {"bader_charge_without_and_with_the_hole_e": [-0.22, -1.29], "species'_gain_of_bader_electrons_with_the_hole": 0.08, "range_of_the_like_atoms'_initial-state_shifts_from_this_one_eV": [-0.18, 0.15], "correction_for_the_hole's_images_already_included_eV": 2.26}}, {"line": "C 1s", "atom": "C4", "which_is": "C in C12H15HfS, bonded to 3 C and Hf", "atoms_like_it_with_itself": 2, "bond_lengths_ang": {"C": [1.41, 1.42, 1.49], "Hf": [2.54]}, "height_over_the_clean_face's_outermost_heavy_atom_ang": 2.6, "binding_energy_eV": {"r²SCAN": 290.29, "HSE06": 290.39, "PBEsol": 290.39}, "shifts": [{"from": "free Hf(MeCp)2Me(OMe)'s C bonded to 3 C and Hf", "eV": {"r²SCAN": 0.29, "HSE06": 0.3, "PBEsol": 0.26}, "initial-state_part_in_r²SCAN_eV": 0.86, "final-state_part_in_r²SCAN_eV": -0.57}], "in_r²SCAN": {"bader_charge_without_and_with_the_hole_e": [-0.21, -1.25], "species'_gain_of_bader_electrons_with_the_hole": 0.09, "range_of_the_like_atoms'_initial-state_shifts_from_this_one_eV": [0.0, 0.22], "correction_for_the_hole's_images_already_included_eV": 2.3}}, {"line": "C 1s", "atom": "C5", "which_is": "C in C12H15HfS, bonded to 3 H and C", "atoms_like_it_with_itself": 2, "bond_lengths_ang": {"H": [1.09, 1.09, 1.09], "C": [1.49]}, "height_over_the_clean_face's_outermost_heavy_atom_ang": 1.8, "binding_energy_eV": {"r²SCAN": 290.32, "HSE06": 290.34, "PBEsol": 290.27}, "shifts": [{"from": "free Hf(MeCp)2Me(OMe)'s C bonded to 3 H and C", "eV": {"r²SCAN": -0.18, "HSE06": -0.16, "PBEsol": -0.22}, "initial-state_part_in_r²SCAN_eV": 0.47, "final-state_part_in_r²SCAN_eV": -0.65}], "in_r²SCAN": {"bader_charge_without_and_with_the_hole_e": [0.04, -1.15], "species'_gain_of_bader_electrons_with_the_hole": 0.05, "range_of_the_like_atoms'_initial-state_shifts_from_this_one_eV": [0.0, 0.18], "correction_for_the_hole's_images_already_included_eV": 2.25}}, {"line": "O 1s", "atom": "O6", "which_is": "surface O bonded to Si, and to Hf of the species", "atoms_like_it_with_itself": 1, "bond_lengths_ang": {"Si": [1.6], "species Hf": [1.99]}, "height_over_the_clean_face's_outermost_heavy_atom_ang": 0.2, "binding_energy_eV": {"r²SCAN": 536.39, "HSE06": 536.35, "PBEsol": 536.48}, "shifts": [{"from": "the substrate's own line", "eV": {"r²SCAN": -1.58, "HSE06": -1.6, "PBEsol": -1.46}, "initial-state_part_in_r²SCAN_eV": -0.76, "final-state_part_in_r²SCAN_eV": -0.82}], "in_r²SCAN": {"bader_charge_without_and_with_the_hole_e": [-1.46, -0.84], "correction_for_the_hole's_images_already_included_eV": 2.17}}], "agreement_of_the_functionals": {"shifts_whose_sign_they_agree_on": 6, "shifts_whose_sign_they_disagree_on": 0, "their_mean_span": "0.07 eV, or 8% of the shifts' mean size"}, "clean_face's_top_atoms'_binding_energies_in_r²SCAN_eV": ["O bonded to H and Si, 0.3 Å deep: 538.52", "O bonded to 2 Si, 1.3 Å deep: 538.13", "O bonded to 2 Si, 1.9 Å deep: 538.04", "O bonded to 2 Si, 2.9 Å deep: 537.98"], "structure": {"about": "In Å, with z along the outward normal. The atoms with lines are numbered, and the rest of the species and the slab's nearest atoms follow.", "cell_ang": [[12.857, 0.0, 0.0], [-2.052, 12.692, 0.0], [0.0, 0.0, 24.0]], "atoms": ["Hf1 0.00 0.00 0.00", "S2 -2.44 0.61 0.10", "C3 1.83 1.57 -0.48", "C4 -0.63 -2.41 0.50", "C5 -1.69 -3.11 -0.28", "O6 0.07 -0.57 -1.91", "C 0.58 2.04 1.38", "C -0.09 2.60 0.26", "C -1.27 3.50 0.30", "C 0.67 2.27 -0.89", "C 1.78 1.44 0.92", "H 0.25 2.11 2.40", "H -1.81 3.51 -0.65", "H -0.93 4.52 0.48", "H -1.97 3.24 1.09", "H 0.40 2.54 -1.90", "H 2.61 1.19 -1.13", "H 2.53 0.97 1.54", "C -0.80 -1.67 1.71", "C 0.75 -2.37 0.19", "C 1.42 -1.62 1.18", "C 0.46 -1.19 2.13", "H -1.74 -1.51 2.21", "H -2.69 -2.79 0.02", "H -1.63 -4.19 -0.12", "H -1.57 -2.95 -1.35", "H 1.21 -2.79 -0.69", "H 2.49 -1.44 1.22", "H 0.65 -0.60 3.02", "H -3.02 -0.60 0.16", "Si 0.26 -0.07 -3.41", "H 1.32 -4.41 -2.10", "H -2.95 -0.69 -2.02", "H -3.41 1.85 -1.51", "O 0.39 -4.45 -2.37", "O 1.54 0.91 -3.46", "O -1.08 0.76 -3.85", "O -3.69 -1.20 -2.39", "O 0.42 -1.27 -4.51", "O -3.95 2.46 -2.04", "O 0.29 4.17 -4.16", "O -2.21 4.01 -3.41", "O -2.77 -3.17 -3.95", "O 3.58 -4.03 -2.09", "Si 1.83 4.58 -3.92", "O 2.03 5.26 -2.44", "O 2.71 3.24 -4.04", "Si 2.59 1.67 -4.41", "Si -3.52 3.06 -3.48", "O 4.06 1.05 -4.15", "Si -3.64 -1.80 -3.88", "O 2.64 -2.43 -3.87", "O 5.84 2.05 -2.42"]}, "run_times": ["the ground state of a slab in VASP, in PBEsol and then r²SCAN and then HSE06, with its answer to a field (140 atoms): 1,871 s on 16 vCPUs (Intel Xeon).", "a core hole of a slab in VASP, in PBEsol and then r²SCAN and then HSE06, 6 runs (140 atoms): 1,008 to 1,698 s each on 16 vCPUs (AMD EPYC)."]}